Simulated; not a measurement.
{"formula": "Sc2PdPtSb2", "space_group": "Pm", "property": "electric field gradients and quadrupole couplings", "method": {"name": "r²SCAN", "program": "dft", "known_error": "In our tests on 74 crystals, 83 quadrupole couplings of various elements lay typically 10% from the measured ones, and within 25% four times in five, though small ones can be far off."}, "notes": ["The gradients are for atoms at rest. Vzz is the tensor's principal value of largest size. A coupling is the size of eQVzz/h, for the isotope's tabulated quadrupole moment Q (Stone, IAEA, INDC(NDS)-0833, 2021). A site's number counts its element's sites in the structure's order.", "Spin–orbit coupling is left out, which can move the gradients at and beside Pt and Sb. In our tests it moved some heavy elements' by next to nothing, and Bi's in Bi₂Se₃ by over half.", "The remaining notes are on the crystal's structure and ground state.", "With spin–orbit coupling a gap in r²SCAN is usually too narrow, so it needn't be nearer the real one than the gap without."], "caution": "Some of these results are doubtful; see the notes after them.", "values": {"sites": {"Sc1": {"Vzz_1e21_V_per_m2": 0.7, "asymmetry": 0.06, "isotope": "45Sc", "quadrupole_coupling_size_MHz": 3.71, "highest_NQR_line_MHz": 0.794}, "Sc2": {"Vzz_1e21_V_per_m2": 0.77, "asymmetry": 0.13, "isotope": "45Sc", "quadrupole_coupling_size_MHz": 4.12, "highest_NQR_line_MHz": 0.881}, "Sc3": {"Vzz_1e21_V_per_m2": 0.81, "asymmetry": 0.99, "isotope": "45Sc", "quadrupole_coupling_size_MHz": 4.3, "highest_NQR_line_MHz": 0.824}, "Sc4": {"Vzz_1e21_V_per_m2": 0.034, "asymmetry": 0.98, "isotope": "45Sc", "quadrupole_coupling_size_MHz": 0.179, "highest_NQR_line_MHz": 0.034}, "Sc5": {"Vzz_1e21_V_per_m2": -0.82, "asymmetry": 0.96, "isotope": "45Sc", "quadrupole_coupling_size_MHz": 4.37, "highest_NQR_line_MHz": 0.843}, "Sc6": {"Vzz_1e21_V_per_m2": -0.78, "asymmetry": 0.04, "isotope": "45Sc", "quadrupole_coupling_size_MHz": 4.14, "highest_NQR_line_MHz": 0.886}, "Sc7": {"Vzz_1e21_V_per_m2": 0.67, "asymmetry": 0.06, "isotope": "45Sc", "quadrupole_coupling_size_MHz": 3.58, "highest_NQR_line_MHz": 0.767}, "Sc8": {"Vzz_1e21_V_per_m2": 0.81, "asymmetry": 0.97, "isotope": "45Sc", "quadrupole_coupling_size_MHz": 4.3, "highest_NQR_line_MHz": 0.829}, "Pd1": {"Vzz_1e21_V_per_m2": null}, "Pd2": {"Vzz_1e21_V_per_m2": null}, "Pd3": {"Vzz_1e21_V_per_m2": null}, "Pd4": {"Vzz_1e21_V_per_m2": null}, "Pt1": {"Vzz_1e21_V_per_m2": null}, "Pt2": {"Vzz_1e21_V_per_m2": null}, "Pt3": {"Vzz_1e21_V_per_m2": null}, "Pt4": {"Vzz_1e21_V_per_m2": null}, "Sb1": {"Vzz_1e21_V_per_m2": -4.78, "asymmetry": 1.0, "isotope": "121Sb", "quadrupole_coupling_size_MHz": 62.7, "highest_NQR_line_MHz": 16.6}, "Sb2": {"Vzz_1e21_V_per_m2": 4.47, "asymmetry": 0.05, "Vzz_axis": "towards a neighbouring Pt", "isotope": "121Sb", "quadrupole_coupling_size_MHz": 58.7, "highest_NQR_line_MHz": 17.6}, "Sb3": {"Vzz_1e21_V_per_m2": -4.64, "asymmetry": 0.02, "Vzz_axis": "towards a neighbouring Pd", "isotope": "121Sb", "quadrupole_coupling_size_MHz": 60.9, "highest_NQR_line_MHz": 18.3}, "Sb4": {"Vzz_1e21_V_per_m2": -4.88, "asymmetry": 0.9, "Vzz_axis": "at 34° to its shortest bond (to Pd)", "isotope": "121Sb", "quadrupole_coupling_size_MHz": 64.1, "highest_NQR_line_MHz": 17.2}, "Sb5": {"Vzz_1e21_V_per_m2": 0.26, "asymmetry": 0.44, "Vzz_axis": "at 19° to its shortest bond (to Pt)", "isotope": "121Sb", "quadrupole_coupling_size_MHz": 3.41, "highest_NQR_line_MHz": 0.987}, "Sb6": {"Vzz_1e21_V_per_m2": -4.93, "asymmetry": 0.95, "Vzz_axis": "along b", "isotope": "121Sb", "quadrupole_coupling_size_MHz": 64.7, "highest_NQR_line_MHz": 17.3}, "Sb7": {"Vzz_1e21_V_per_m2": 4.72, "asymmetry": 0.12, "Vzz_axis": "towards a neighbouring Pt", "isotope": "121Sb", "quadrupole_coupling_size_MHz": 62.0, "highest_NQR_line_MHz": 18.6}, "Sb8": {"Vzz_1e21_V_per_m2": 4.58, "asymmetry": 0.05, "Vzz_axis": "towards a neighbouring Pt", "isotope": "121Sb", "quadrupole_coupling_size_MHz": 60.1, "highest_NQR_line_MHz": 18.0}}}, "structure": {"cell": {"a": 7.774, "b": 4.488, "c": 14.884, "beta": 100.02}, "sites": [["Sc", "1a", 0, 0, 0], ["Sc", "1a", 0.2497, 0, 0.749], ["Sc", "1a", 0.4991, 0, 0.4991], ["Sc", "1a", 0.7493, 0, 0.2492], ["Sc", "1b", 0.001, 0.5, 0.5], ["Sc", "1b", 0.2508, 0.5, 0.2495], ["Sc", "1b", 0.5007, 0.5, 1], ["Sc", "1b", 0.7507, 0.5, 0.7496], ["Pd", "1a", 0.0627, 0, 0.1878], ["Pd", "1a", 0.5629, 0, 0.6871], ["Pd", "1a", 0.8131, 0, 0.4369], ["Pd", "1b", 0.5629, 0.5, 0.1873], ["Pt", "1a", 0.3118, 0, 0.9362], ["Pt", "1b", 0.0626, 0.5, 0.6877], ["Pt", "1b", 0.3118, 0.5, 0.4368], ["Pt", "1b", 0.8131, 0.5, 0.9364], ["Sb", "1a", 0.1239, 0, 0.3742], ["Sb", "1a", 0.3751, 0, 0.125], ["Sb", "1a", 0.6248, 0, 0.8742], ["Sb", "1a", 0.874, 0, 0.624], ["Sb", "1b", 0.1256, 0.5, 0.8748], ["Sb", "1b", 0.3763, 0.5, 0.6248], ["Sb", "1b", 0.6262, 0.5, 0.3745], ["Sb", "1b", 0.8755, 0.5, 0.1252]], "relaxed_in": "r²SCAN", "starting_structure": "a calculated one from the Open Quantum Materials Database"}, "ground_state": {"method": "r²SCAN", "program": "dft", "energy_above_hull_meV_per_atom": 2, "magnetic_order": "none"}, "notes_on_the_results": {"notes": ["In 10²¹ V/m², Vzz comes out as −0.18 (asymmetry 0.49) at Pd1, −0.19 (asymmetry 0.09) at Pd2, +0.25 (asymmetry 0.80) at Pd3, +0.12 (asymmetry 0.64) at Pd4, +1.06 (asymmetry 0.37) at Pt1, −0.75 (asymmetry 0.54) at Pt2, +0.57 (asymmetry 0.80) at Pt3 and +0.91 (asymmetry 0.46) at Pt4. That isn't given as a value, since it's what is left of large parts that cancel, on which our codes have disagreed.", "By Löwdin's projections, Sb1's p orbital along the axis of Vzz holds 1.31 electrons, and the two across it 1.27 each on average; Sb4's p orbital along the axis of Vzz holds 1.32 electrons, and the two across it 1.28 each on average; Sb6's p orbital along the axis of Vzz holds 1.32 electrons, and the two across it 1.28 each on average. These counts move charge from anions to cations, so they compare only between sites with like neighbours, and to about 0.03 electron. In our tests an imbalance of under 0.2 electron followed the gradient poorly.", "Where the asymmetry is near 1, Vzz's sign and axis say little.", "The remaining notes are on the crystal's structure and ground state.", "The ground state's band edges weren't searched for again with spin–orbit coupling, so its gap with that may be too wide.", "Without spin–orbit coupling, a narrow gap in r²SCAN of a compound of Sb, Te, Hg or Tl can be too wide as well as too narrow."]}, "run_times": {"this_property": ["r²SCAN single point with electric field gradients (24 atoms, 84 k-points): 36 s on 16 vCPUs (AMD EPYC).", "r²SCAN single point (24 atoms, 84 k-points): 56 s on 16 vCPUs (AMD EPYC).", "Together these used 25 vCPU-minutes."]}}